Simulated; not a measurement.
{"formula": "MoCrB2", "space_group": "I-4m2", "property": "magnetic moments under pressure", "method": {"name": "r²SCAN, from cells of slightly less and more volume with the shape and atoms relaxed, at 0 K", "program": "dft", "known_error": "In our tests of r²SCAN on three strongly magnetic metals, the net moment's fall with pressure was within 12% of the measured one in two of them, but three times too small in YFe₂, and in 29 crystals whose d ln m/d ln V was 1 or more, another meta-GGA found no magnetic order in half, and typically differed by a factor of two in the rest."}, "notes": ["The remaining notes are on the crystal's structure and ground state.", "r²SCAN puts the magnetic metals Cr, Fe and Co too low in energy beside many of their compounds, so one that has been made can seem unstable, most of all where that element is among its competing phases.", "r²SCAN can give a metal moments that are too large, or that the real one lacks, and can choose the wrong order."], "structure": {"cell": {"a": 3.046, "c": 16.294}, "sites": [["Mo", "4e", 0, 0, 0.1955], ["Cr", "4f", 0, 0.5, 0.0516], ["B", "4e", 0, 0, 0.3515], ["B", "4f", 0, 0.5, 0.5861]], "relaxed_in": "r²SCAN", "starting_structure": "a calculated one from the Open Quantum Materials Database"}, "values": {"log_moment_slope_with_log_volume": 3.99, "hydrostatic_bulk_modulus_GPa": 273}, "ground_state": {"method": "r²SCAN", "program": "dft", "energy_above_hull_meV_per_atom": 16, "magnetic_order": "antiferromagnetic"}, "notes_on_the_results": {"notes": ["With 2% less and more volume (steps of 0.02 in ln V), and the shape and atoms relaxed, in the same magnetic order, the pressure changes by +5.73 and −5.19 GPa, which is a bulk modulus of 273 GPa. Each 1% of volume changes a by 0.35% and c by 0.29%.", "The integral of the spin density's size, which is 0.43 μB per atom, changes by −7.83% when squeezed and by +8.15% when stretched, so d ln m/d ln V is 3.99."]}, "run_times": {"this_property": ["r²SCAN relaxation in a fixed cell, 6 runs (16 atoms, 540 k-points, spin-polarised): from 50 s to 2.3 min (both of those: 4 steps) on 16 vCPUs (Intel Xeon), summing to 8.9 min."]}}